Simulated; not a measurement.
{"formula": "Cs2TlVF6", "space_group": "R-3m", "property": "Bader charges", "method": {"name": "r²SCAN+U (U = 1 eV on V), with Bader's analysis of the density", "program": "our DFT code", "known_error": "In our tests on over 100 crystals, our DFT code's and VASP's mean charges of an element differed by 0.01 e in the median, and by about 0.3 e at most, in perchlorates, where our DFT code's match a calculation with all the electrons."}, "notes": ["A Bader charge is not an oxidation state: in a salt it's usually smaller, and in an alloy it also counts how the atoms share the space.", "Our own script averages the atoms' charges, and gives any maximum of the density on a bond between two like atoms of a non-metal or metalloid to those atoms.", "The values leave out spin–orbit coupling.", "The remaining notes are on the crystal's structure and ground state.", "In our tests on five chlorides and bromides, the gap in r²SCAN with a U was up to 1.5 eV too narrow. We have tested no fluoride, whose gap may be several eV too narrow.", "r²SCAN+U can choose the wrong magnetic order, or give one to a crystal that really has none.", "With a U, an order of the d orbitals can distort a crystal far more than it really does."], "caution": "The crystal's structure or ground state is in some doubt; see the notes after the results.", "structure": {"cell": {"a": 6.513, "c": 16.058}, "sites": [["Cs", "6c", 0, 0, 0.249], ["Tl", "3a", 0, 0, 0], ["V", "3b", 0, 0, 0.5], ["F", "18h", 0.141, 0.859, 0.5702]], "relaxed_in": "r²SCAN+U (U = 1 eV on V)", "starting_structure": "a measured one from the Crystallography Open Database"}, "values": {"mean_charges_e": {"Cs": 0.92, "Tl": 0.88, "V": 2.11, "F": -0.81}, "mean_basin_volumes_Å3": {"Cs": 34.9, "Tl": 26.6, "V": 7.7, "F": 15.4}}, "ground_state": {"method": "r²SCAN+U", "program": "our DFT code", "energy_above_hull_meV_per_atom": 0, "magnetic_order": "ferromagnetic", "kind_of_order_is_decided_in_this_method": false}, "notes_on_the_results": {"notes": ["The remaining notes are on the crystal's structure and ground state.", "The crystal's structure is within 0.1 Å of space group Fm-3m.", "The crystal's relaxation began in space group Fm-3m with 10 atoms in the primitive cell, and didn't keep that symmetry.", "The magnetic order is undecided, since the lowest states are too close to rank with confidence."]}, "run_times": {"this_property": ["Our DFT code, r²SCAN+U single point with Bader charges (10 atoms, 6×6×6 k-mesh, spin-polarised): 29 s on 4 vCPUs (AMD EPYC)."]}}